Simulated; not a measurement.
{"material": "amorphous B₀.₈Mg₀.₂O₁.₄ on GaN", "family": "amorphous insulators on GaN and silicon carbide", "design": {"channel": "GaN", "host": "B", "guest": "Mg", "share": 0.2, "nitrogen": 0}, "what": "one periodic stack of amorphous B₀.₈Mg₀.₂O₁.₄ and GaN(0001), with two interfaces", "formula": "Ga120Mg12B48H18N120O93", "method": "Quenched from the melt with the learned potential PET-MAD, and partly relaxed in r²SCAN with the channel's inner planes held. The barriers use this stack's line-up, HSE06 edges for the channel, and dielectric-dependent PBE0 edges for the vibrating glass. The channel is two mirrored halves, whose backs are capped with hydrogen and face each other across a gap.", "check_against_measurements": {"summary": "Barriers for holes were compared with 18 photoemission values from three groups, mostly of simple oxides on GaN. A change of insulator within one group's values was 0.63 eV off, against 1.03 eV for predicting no change, but among the metal oxides alone it was hardly better than predicting no change. Barriers for electrons failed the same check (1.6 eV off, no better than no change), and oxynitrides, the interface's own dipole and the other properties are unchecked.", "properties": {"barrier for holes": {"bar": "missed, with an error in a change of 0.63 eV, where 0.5 was allowed and predicting no change gives 1.03", "least_change_taken_as_resolved": "0.65 eV"}}, "failed": {"barrier for electrons": "an error in a change of 1.63 eV, against a bar of 0.50 and 1.60 for predicting no change"}}, "known_limit": "Against 12 measured cases on GaN and SiC, ten of this method's conduction edges were within about 0.8 eV, as often high as low. MgO's was about 3 eV too low, and that of an oxide of Al and Ti 1.5 eV too high. So a change in the barrier for electrons between insulators was no better than predicting none.", "caveats": ["By our own rule, a cell is partly crystallised if its cations' strongest Bragg peak is over half a perfect crystal's. Glassy ones have 0.15 to 0.4 of it, and some lie between.", "The hybrid's gaps of these glasses can miss those of real films by about 2 eV either way. Silica's is 9.9 eV against a measured 8.9 (Afanas'ev and Stesmans, 2000), and MgO's barriers on GaN are 2.3 eV for holes and 0.1 for electrons, against a measured 1.2 and 2.8 (Supardan and colleagues, 2019)."], "quench_ps": 13.8, "partly_crystallised": false, "strongest_bragg_peak_of_the_cations": 0.136, "barriers_ev": {"electrons": 4.214, "holes": 1.571}, "r2scan_gap_at_one_k_point_ev": 1.823, "largest_force_left_ev_angstrom": 0.123, "structure_from_learned_potential": {"lattice_angstrom": [[9.567, 5.524, 0.0], [-9.567, 5.524, 0.0], [0.0, 0.0, 47.913]], "sites_fractional": [["Ga", 0.0005, 0.5006, 0.5854], ["Ga", 0.1719, 0.8323, 0.5844], ["Ga", 0.0027, 0.0019, 0.5837], ["Ga", 0.1789, 0.3415, 0.5864], ["Ga", 0.3299, 0.6695, 0.5869], ["Ga", 0.3239, 0.1582, 0.5848], ["Ga", 0.5021, 0.5083, 0.5823], ["Ga", 0.6692, 0.8293, 0.5869], ["Ga", 0.5002, 0.0003, 0.5873], ["Ga", 0.6711, 0.3438, 0.5861], ["Ga", 0.8424, 0.671, 0.5831], ["Ga", 0.8368, 0.169, 0.5857], ["N", 0.1645, 0.6633, 0.5706], ["N", 0.3374, 0.0002, 0.5712], ["N", 0.1659, 0.171, 0.5714], ["N", 0.3367, 0.5084, 0.5712], ["N", 0.5039, 0.834, 0.5742], ["N", 0.4952, 0.3321, 0.574], ["N", 0.672, 0.6677, 0.5712], ["N", 0.832, 0.9988, 0.5732], ["N", 0.669, 0.1722, 0.5746], ["N", 0.8346, 0.5005, 0.5709], ["N", 0.007, 0.8382, 0.5711], ["N", 0.0061, 0.3337, 0.5737], ["Ga", 0.1663, 0.6659, 0.5309], ["Ga", 0.3338, 0.9995, 0.5311], ["Ga", 0.1667, 0.1678, 0.531], ["Ga", 0.3327, 0.5013, 0.531], ["Ga", 0.5001, 0.8329, 0.5325], ["Ga", 0.4992, 0.3324, 0.5317], ["Ga", 0.6676, 0.6675, 0.5307], ["Ga", 0.8327, 0.9994, 0.5317], ["Ga", 0.6664, 0.1671, 0.5323], ["Ga", 0.8337, 0.4997, 0.5308], ["Ga", 0.0017, 0.834, 0.5308], ["Ga", 0.0015, 0.3337, 0.5321], ["N", 0.0, 0.5, 0.518], ["N", 0.1667, 0.8333, 0.518], ["N", 0.0, 0.0, 0.518], ["N", 0.1667, 0.3333, 0.518], ["N", 0.3333, 0.6667, 0.518], ["N", 0.3333, 0.1667, 0.518], ["N", 0.5, 0.5, 0.518], ["N", 0.6667, 0.8333, 0.518], ["N", 0.5, 0.0, 0.518], ["N", 0.6667, 0.3333, 0.518], ["N", 0.8333, 0.6667, 0.518], ["N", 0.8333, 0.1667, 0.518], ["Ga", 0.0, 0.5, 0.4772], ["Ga", 0.1667, 0.8333, 0.4772], ["Ga", 0.0, 0.0, 0.4772], ["Ga", 0.1667, 0.3333, 0.4772], ["Ga", 0.3333, 0.6667, 0.4772], ["Ga", 0.3333, 0.1667, 0.4772], ["Ga", 0.5, 0.5, 0.4772], ["Ga", 0.6667, 0.8333, 0.4772], ["Ga", 0.5, 0.0, 0.4772], ["Ga", 0.6667, 0.3333, 0.4772], ["Ga", 0.8333, 0.6667, 0.4772], ["Ga", 0.8333, 0.1667, 0.4772], ["N", 0.1667, 0.6667, 0.4638], ["N", 0.3333, 1.0, 0.4638], ["N", 0.1667, 0.1667, 0.4638], ["N", 0.3333, 0.5, 0.4638], ["N", 0.5, 0.8333, 0.4638], ["N", 0.5, 0.3333, 0.4638], ["N", 0.6667, 0.6667, 0.4638], ["N", 0.8333, 1.0, 0.4638], ["N", 0.6667, 0.1667, 0.4638], ["N", 0.8333, 0.5, 0.4638], ["N", 0.0, 0.8333, 0.4638], ["N", 1.0, 0.3333, 0.4638], ["Ga", 0.1667, 0.6667, 0.423], ["Ga", 0.3333, 1.0, 0.423], ["Ga", 0.1667, 0.1667, 0.423], ["Ga", 0.3333, 0.5, 0.423], ["Ga", 0.5, 0.8333, 0.423], ["Ga", 0.5, 0.3333, 0.423], ["Ga", 0.6667, 0.6667, 0.423], ["Ga", 0.8333, 1.0, 0.423], ["Ga", 0.6667, 0.1667, 0.423], ["Ga", 0.8333, 0.5, 0.423], ["Ga", 0.0, 0.8333, 0.423], ["Ga", 1.0, 0.3333, 0.423], ["N", 0.0, 0.5, 0.4096], ["N", 0.1667, 0.8333, 0.4096], ["N", 0.0, 0.0, 0.4096], ["N", 0.1667, 0.3333, 0.4096], ["N", 0.3333, 0.6667, 0.4096], ["N", 0.3333, 0.1667, 0.4096], ["N", 0.5, 0.5, 0.4096], ["N", 0.6667, 0.8333, 0.4096], ["N", 0.5, 0.0, 0.4096], ["N", 0.6667, 0.3333, 0.4096], ["N", 0.8333, 0.6667, 0.4096], ["N", 0.8333, 0.1667, 0.4096], ["Ga", 0.0, 0.5, 0.3688], ["Ga", 0.1667, 0.8333, 0.3688], ["Ga", 0.0, 0.0, 0.3688], ["Ga", 0.1667, 0.3333, 0.3688], ["Ga", 0.3333, 0.6667, 0.3688], ["Ga", 0.3333, 0.1667, 0.3688], ["Ga", 0.5, 0.5, 0.3688], ["Ga", 0.6667, 0.8333, 0.3688], ["Ga", 0.5, 0.0, 0.3688], ["Ga", 0.6667, 0.3333, 0.3688], ["Ga", 0.8333, 0.6667, 0.3688], ["Ga", 0.8333, 0.1667, 0.3688], ["N", 0.1667, 0.6667, 0.3554], ["N", 0.3333, 1.0, 0.3554], ["N", 0.1667, 0.1667, 0.3554], ["N", 0.3333, 0.5, 0.3554], ["N", 0.5, 0.8333, 0.3554], ["N", 0.5, 0.3333, 0.3554], ["N", 0.6667, 0.6667, 0.3554], ["N", 0.8333, 1.0, 0.3554], ["N", 0.6667, 0.1667, 0.3554], ["N", 0.8333, 0.5, 0.3554], ["N", 0.0, 0.8333, 0.3554], ["N", 1.0, 0.3333, 0.3554], ["H", 0.3333, 1.0, 0.3341], ["H", 0.1667, 0.1667, 0.3341], ["H", 0.3333, 0.5, 0.3341], ["H", 0.5, 0.8333, 0.3341], ["H", 0.6667, 0.6667, 0.3341], ["H", 0.6667, 0.1667, 0.3341], ["H", 0.8333, 0.5, 0.3341], ["H", 0.0, 0.8333, 0.3341], ["H", 1.0, 0.3333, 0.3341], ["Ga", 0.0021, 0.4973, 0.9997], ["Ga", 0.16, 0.8273, 0.9985], ["Ga", 0.006, 0.0127, 0.9997], ["Ga", 0.1656, 0.3304, 0.0012], ["Ga", 0.3292, 0.6669, 0.0016], ["Ga", 0.3357, 0.1599, 0.9975], ["Ga", 0.4946, 0.4967, 0.9991], ["Ga", 0.6655, 0.8329, 0.0076], ["Ga", 0.4961, 0.993, 0.999], ["Ga", 0.6506, 0.3184, 0.0011], ["Ga", 0.835, 0.6661, 0.0057], ["Ga", 0.8322, 0.165, 0.9963], ["N", 0.1623, 0.6647, 0.0147], ["N", 0.3291, 0.9911, 0.0127], ["N", 0.1737, 0.169, 0.0144], ["N", 0.3318, 0.5008, 0.0132], ["N", 0.4983, 0.8292, 0.0149], ["N", 0.4934, 0.3342, 0.0145], ["N", 0.6658, 0.6641, 0.0132], ["N", 0.8302, 0.0002, 0.0136], ["N", 0.6638, 0.1591, 0.0133], ["N", 0.8271, 0.4927, 0.0109], ["N", 0.9975, 0.8387, 0.0125], ["N", 0.9953, 0.3285, 0.0128], ["Ga", 0.1663, 0.667, 0.0545], ["Ga", 0.333, 0.9995, 0.0533], ["Ga", 0.1691, 0.1676, 0.0542], ["Ga", 0.333, 0.4998, 0.054], ["Ga", 0.498, 0.8335, 0.0554], ["Ga", 0.4978, 0.3326, 0.0543], ["Ga", 0.665, 0.6646, 0.0555], ["Ga", 0.835, 0.0029, 0.0546], ["Ga", 0.6666, 0.1645, 0.0537], ["Ga", 0.8326, 0.4969, 0.0543], ["Ga", 0.0024, 0.8366, 0.0543], ["Ga", 0.999, 0.3319, 0.0536], ["N", 0.0, 0.5, 0.0676], ["N", 0.1667, 0.8333, 0.0676], ["N", 0.0, 0.0, 0.0676], ["N", 0.1667, 0.3333, 0.0676], ["N", 0.3333, 0.6667, 0.0676], ["N", 0.3333, 0.1667, 0.0676], ["N", 0.5, 0.5, 0.0676], ["N", 0.6667, 0.8333, 0.0676], ["N", 0.5, 0.0, 0.0676], ["N", 0.6667, 0.3333, 0.0676], ["N", 0.8333, 0.6667, 0.0676], ["N", 0.8333, 0.1667, 0.0676], ["Ga", 0.0, 0.5, 0.1084], ["Ga", 0.1667, 0.8333, 0.1084], ["Ga", 0.0, 0.0, 0.1084], ["Ga", 0.1667, 0.3333, 0.1084], ["Ga", 0.3333, 0.6667, 0.1084], ["Ga", 0.3333, 0.1667, 0.1084], ["Ga", 0.5, 0.5, 0.1084], ["Ga", 0.6667, 0.8333, 0.1084], ["Ga", 0.5, 0.0, 0.1084], ["Ga", 0.6667, 0.3333, 0.1084], ["Ga", 0.8333, 0.6667, 0.1084], ["Ga", 0.8333, 0.1667, 0.1084], ["N", 0.1667, 0.6667, 0.1218], ["N", 0.3333, 1.0, 0.1218], ["N", 0.1667, 0.1667, 0.1218], ["N", 0.3333, 0.5, 0.1218], ["N", 0.5, 0.8333, 0.1218], ["N", 0.5, 0.3333, 0.1218], ["N", 0.6667, 0.6667, 0.1218], ["N", 0.8333, 1.0, 0.1218], ["N", 0.6667, 0.1667, 0.1218], ["N", 0.8333, 0.5, 0.1218], ["N", 0.0, 0.8333, 0.1218], ["N", 1.0, 0.3333, 0.1218], ["Ga", 0.1667, 0.6667, 0.1626], ["Ga", 0.3333, 1.0, 0.1626], ["Ga", 0.1667, 0.1667, 0.1626], ["Ga", 0.3333, 0.5, 0.1626], ["Ga", 0.5, 0.8333, 0.1626], ["Ga", 0.5, 0.3333, 0.1626], ["Ga", 0.6667, 0.6667, 0.1626], ["Ga", 0.8333, 1.0, 0.1626], ["Ga", 0.6667, 0.1667, 0.1626], ["Ga", 0.8333, 0.5, 0.1626], ["Ga", 0.0, 0.8333, 0.1626], ["Ga", 1.0, 0.3333, 0.1626], ["N", 0.0, 0.5, 0.176], ["N", 0.1667, 0.8333, 0.176], ["N", 0.0, 0.0, 0.176], ["N", 0.1667, 0.3333, 0.176], ["N", 0.3333, 0.6667, 0.176], ["N", 0.3333, 0.1667, 0.176], ["N", 0.5, 0.5, 0.176], ["N", 0.6667, 0.8333, 0.176], ["N", 0.5, 0.0, 0.176], ["N", 0.6667, 0.3333, 0.176], ["N", 0.8333, 0.6667, 0.176], ["N", 0.8333, 0.1667, 0.176], ["Ga", 0.0, 0.5, 0.2168], ["Ga", 0.1667, 0.8333, 0.2168], ["Ga", 0.0, 0.0, 0.2168], ["Ga", 0.1667, 0.3333, 0.2168], ["Ga", 0.3333, 0.6667, 0.2168], ["Ga", 0.3333, 0.1667, 0.2168], ["Ga", 0.5, 0.5, 0.2168], ["Ga", 0.6667, 0.8333, 0.2168], ["Ga", 0.5, 0.0, 0.2168], ["Ga", 0.6667, 0.3333, 0.2168], ["Ga", 0.8333, 0.6667, 0.2168], ["Ga", 0.8333, 0.1667, 0.2168], ["N", 0.1667, 0.6667, 0.2302], ["N", 0.3333, 1.0, 0.2302], ["N", 0.1667, 0.1667, 0.2302], ["N", 0.3333, 0.5, 0.2302], ["N", 0.5, 0.8333, 0.2302], ["N", 0.5, 0.3333, 0.2302], ["N", 0.6667, 0.6667, 0.2302], ["N", 0.8333, 1.0, 0.2302], ["N", 0.6667, 0.1667, 0.2302], ["N", 0.8333, 0.5, 0.2302], ["N", 0.0, 0.8333, 0.2302], ["N", 1.0, 0.3333, 0.2302], ["H", 0.3333, 1.0, 0.2515], ["H", 0.1667, 0.1667, 0.2515], ["H", 0.3333, 0.5, 0.2515], ["H", 0.5, 0.8333, 0.2515], ["H", 0.6667, 0.6667, 0.2515], ["H", 0.6667, 0.1667, 0.2515], ["H", 0.8333, 0.5, 0.2515], ["H", 0.0, 0.8333, 0.2515], ["H", 1.0, 0.3333, 0.2515], ["O", 0.8507, 0.5336, 0.6585], ["B", 0.2313, 0.9523, 0.6737], ["B", 0.4154, 0.9847, 0.7627], ["O", 0.8501, 0.2039, 0.8613], ["B", 0.6858, 0.6262, 0.7454], ["O", 0.4017, 0.3709, 0.6984], ["O", 0.6017, 0.344, 0.6876], ["B", 0.8966, 0.1173, 0.8088], ["O", 0.3321, 0.6866, 0.9636], ["Mg", 0.3914, 0.484, 0.7624], ["O", 0.2521, 0.3612, 0.6224], ["B", 0.7414, 0.1578, 0.8844], ["Mg", 0.7802, 0.5468, 0.6963], ["B", 0.4234, 0.812, 0.9493], ["Mg", 0.6045, 0.3289, 0.8371], ["B", 0.4464, 0.0594, 0.641], ["B", 0.6888, 0.8278, 0.6915], ["O", 0.5368, 0.2006, 0.6353], ["O", 0.8853, 0.0465, 0.7866], ["B", 0.8902, 0.8306, 0.7179], ["O", 0.1226, 0.6486, 0.9227], ["O", 0.9218, 0.2523, 0.7223], ["B", 0.6794, 0.2764, 0.6961], ["O", 0.4036, 0.1205, 0.9295], ["O", 0.9803, 0.646, 0.8169], ["B", 0.0709, 0.6446, 0.8961], ["B", 0.5424, 0.325, 0.6371], ["O", 0.6151, 0.1138, 0.8762], ["O", 0.0136, 0.9912, 0.6225], ["B", 0.2722, 0.4314, 0.8338], ["O", 0.7976, 0.7614, 0.7438], ["B", 0.9376, 0.7742, 0.8853], ["O", 0.2318, 0.0665, 0.9653], ["O", 0.8049, 0.8079, 0.6912], ["O", 0.4563, 0.9788, 0.7897], ["O", 0.0841, 0.7537, 0.9639], ["B", 0.0455, 0.5951, 0.7474], ["B", 0.1902, 0.6951, 0.6332], ["O", 0.1256, 0.6112, 0.8744], ["O", 0.1251, 0.9613, 0.66], ["B", 0.8243, 0.2654, 0.834], ["O", 0.7822, 0.6665, 0.8031], ["B", 0.1419, 0.0201, 0.6333], ["O", 0.5248, 0.5138, 0.962], ["O", 0.5825, 0.7478, 0.6717], ["B", 0.9527, 0.1655, 0.8585], ["B", 0.2455, 0.5619, 0.7932], ["O", 0.3028, 0.4874, 0.8061], ["Mg", 0.1683, 0.1348, 0.8508], ["Mg", 0.3307, 0.7033, 0.732], ["B", 0.093, 0.7688, 0.7106], ["B", 0.3882, 0.1994, 0.7506], ["O", 0.5694, 0.4405, 0.8093], ["O", 0.8622, 0.6757, 0.6209], ["O", 0.3687, 0.544, 0.676], ["O", 0.6641, 0.4295, 0.6227], ["O", 0.1682, 0.7951, 0.6214], ["O", 0.6433, 0.1472, 0.6918], ["O", 0.9052, 0.0786, 0.6681], ["B", 0.8989, 0.3554, 0.725], ["O", 0.3586, 0.2884, 0.7645], ["O", 0.6093, 0.5663, 0.8734], ["O", 0.2786, 0.6526, 0.6238], ["B", 0.5585, 0.4443, 0.8882], ["O", 0.6938, 0.7916, 0.6247], ["O", 0.0985, 0.6257, 0.6559], ["O", 0.8522, 0.214, 0.8108], ["O", 0.602, 0.5874, 0.7703], ["B", 0.65, 0.5581, 0.7957], ["B", 0.8722, 0.1188, 0.6466], ["O", 0.0077, 0.8583, 0.7987], ["B", 0.3817, 0.4222, 0.6326], ["Mg", 0.9274, 0.9275, 0.7674], ["O", 0.1483, 0.579, 0.8076], ["O", 0.9582, 0.6676, 0.8937], ["B", 0.2645, 0.0483, 0.9391], ["O", 0.2458, 0.9183, 0.8117], ["B", 0.768, 0.5624, 0.638], ["O", 0.3919, 0.5504, 0.7246], ["O", 0.8338, 0.1534, 0.6247], ["O", 0.3518, 0.0693, 0.7613], ["O", 0.2888, 0.5989, 0.7671], ["O", 0.463, 0.2305, 0.7261], ["O", 0.4882, 0.5624, 0.6236], ["B", 0.0778, 0.6443, 0.9501], ["O", 0.4634, 0.9702, 0.6247], ["Mg", 0.8861, 0.0768, 0.7103], ["O", 0.8034, 0.172, 0.9101], ["O", 0.9461, 0.4624, 0.622], ["O", 0.1682, 0.96, 0.9202], ["O", 0.3579, 0.6501, 0.8834], ["O", 0.2647, 0.0878, 0.6204], ["B", 0.4554, 0.6937, 0.9061], ["O", 0.9836, 0.0921, 0.9682], ["O", 0.4105, 0.5647, 0.925], ["O", 0.5343, 0.4408, 0.9168], ["O", 0.1745, 0.0875, 0.8108], ["B", 0.49, 0.5094, 0.9345], ["O", 0.9725, 0.9693, 0.7261], ["O", 0.1678, 0.3306, 0.9625], ["O", 0.3961, 0.7663, 0.6926], ["O", 0.05, 0.186, 0.8776], ["B", 0.1483, 0.9576, 0.8076], ["O", 0.5432, 0.3311, 0.8751], ["Mg", 0.5254, 0.9635, 0.7049], ["O", 0.2013, 0.8796, 0.6981], ["O", 0.297, 0.3265, 0.8384], ["O", 0.0845, 0.1723, 0.9242], ["B", 0.9683, 0.5394, 0.6453], ["O", 0.6855, 0.6091, 0.6537], ["O", 0.8154, 0.7737, 0.885], ["B", 0.6712, 0.6959, 0.8859], ["B", 0.0795, 0.1969, 0.9518], ["B", 0.9206, 0.7188, 0.8067], ["B", 0.3875, 0.4866, 0.7005], ["Mg", 0.4696, 0.1453, 0.8892], ["B", 0.7502, 0.1934, 0.9346], ["B", 0.1704, 0.9818, 0.8918], ["O", 0.4282, 0.9133, 0.7412], ["Mg", 0.3628, 0.2615, 0.8056], ["B", 0.0676, 0.6308, 0.7989], ["O", 0.1246, 0.6763, 0.7243], ["O", 0.478, 0.9398, 0.9624], ["B", 0.4924, 0.3268, 0.7055], ["Mg", 0.2117, 0.5085, 0.9379], ["O", 0.9606, 0.1062, 0.8344], ["O", 0.2763, 0.0839, 0.8775], ["O", 0.8047, 0.3796, 0.7087], ["O", 0.4516, 0.8038, 0.9225], ["O", 0.0665, 0.6686, 0.7713], ["O", 0.6839, 0.9203, 0.7084], ["B", 0.4395, 0.6888, 0.6798], ["O", 0.367, 0.0164, 0.6653], ["O", 0.9618, 0.4577, 0.7459], ["O", 0.0518, 0.899, 0.8763], ["O", 0.7845, 0.3548, 0.8371], ["Mg", 0.8802, 0.8357, 0.6483], ["O", 0.1171, 0.3904, 0.9064], ["O", 0.6422, 0.2219, 0.9298], ["O", 0.5233, 0.2205, 0.9718], ["O", 0.7998, 0.1961, 0.9603], ["B", 0.0847, 0.2607, 0.9039], ["B", 0.5263, 0.1883, 0.9449], ["B", 0.3893, 0.0226, 0.8085], ["O", 0.9563, 0.7396, 0.7112], ["B", 0.6154, 0.6633, 0.6381], ["O", 0.2076, 0.4767, 0.8515], ["O", 0.4339, 0.3428, 0.6438], ["O", 0.6554, 0.5354, 0.7253], ["B", 0.2313, 0.5753, 0.8717], ["O", 0.4491, 0.1495, 0.8206], ["O", 0.601, 0.7506, 0.8981], ["O", 0.0378, 0.516, 0.962]]}, "structure_after_r2scan": {"lattice_angstrom": [[9.567, 5.524, 0.0], [-9.567, 5.524, 0.0], [0.0, 0.0, 47.913]], "sites_fractional": [["Ga", 0.0006, 0.5005, 0.5851], ["Ga", 0.1724, 0.833, 0.5847], ["Ga", 0.0042, 0.0033, 0.5833], ["Ga", 0.1802, 0.3425, 0.5866], ["Ga", 0.3314, 0.6702, 0.5874], ["Ga", 0.326, 0.16, 0.5847], ["Ga", 0.5036, 0.511, 0.5839], ["Ga", 0.6708, 0.8303, 0.5877], ["Ga", 0.501, 0.0012, 0.5875], ["Ga", 0.6712, 0.3452, 0.5863], ["Ga", 0.8426, 0.672, 0.5832], ["Ga", 0.8366, 0.1699, 0.5852], ["N", 0.1659, 0.664, 0.5709], ["N", 0.3384, 0.0008, 0.5712], ["N", 0.1677, 0.1725, 0.5713], ["N", 0.3382, 0.5099, 0.5714], ["N", 0.5053, 0.8352, 0.5744], ["N", 0.496, 0.3344, 0.5739], ["N", 0.6725, 0.6691, 0.5714], ["N", 0.8328, 0.9998, 0.5731], ["N", 0.6692, 0.1736, 0.5744], ["N", 0.8351, 0.5016, 0.5708], ["N", 0.008, 0.8389, 0.571], ["N", 0.0067, 0.334, 0.5735], ["Ga", 0.1667, 0.6661, 0.5312], ["Ga", 0.334, 0.9995, 0.5313], ["Ga", 0.167, 0.1682, 0.5311], ["Ga", 0.3333, 0.5017, 0.5313], ["Ga", 0.5003, 0.8331, 0.5328], ["Ga", 0.4992, 0.3332, 0.532], ["Ga", 0.6674, 0.6674, 0.531], ["Ga", 0.8324, 0.9992, 0.5318], ["Ga", 0.6662, 0.1674, 0.5324], ["Ga", 0.8337, 0.5, 0.5309], ["Ga", 0.0018, 0.8339, 0.5309], ["Ga", 0.0019, 0.3339, 0.5321], ["N", 0.0, 0.5, 0.518], ["N", 0.1667, 0.8333, 0.518], ["N", 0.0, 0.0, 0.518], ["N", 0.1667, 0.3333, 0.518], ["N", 0.3333, 0.6667, 0.518], ["N", 0.3333, 0.1667, 0.518], ["N", 0.5, 0.5, 0.518], ["N", 0.6667, 0.8333, 0.518], ["N", 0.5, 0.0, 0.518], ["N", 0.6667, 0.3333, 0.518], ["N", 0.8333, 0.6667, 0.518], ["N", 0.8333, 0.1667, 0.518], ["Ga", 0.0, 0.5, 0.4772], ["Ga", 0.1667, 0.8333, 0.4772], ["Ga", 0.0, 0.0, 0.4772], ["Ga", 0.1667, 0.3333, 0.4772], ["Ga", 0.3333, 0.6667, 0.4772], ["Ga", 0.3333, 0.1667, 0.4772], ["Ga", 0.5, 0.5, 0.4772], ["Ga", 0.6667, 0.8333, 0.4772], ["Ga", 0.5, 0.0, 0.4772], ["Ga", 0.6667, 0.3333, 0.4772], ["Ga", 0.8333, 0.6667, 0.4772], ["Ga", 0.8333, 0.1667, 0.4772], ["N", 0.1667, 0.6667, 0.4638], ["N", 0.3333, 1.0, 0.4638], ["N", 0.1667, 0.1667, 0.4638], ["N", 0.3333, 0.5, 0.4638], ["N", 0.5, 0.8333, 0.4638], ["N", 0.5, 0.3333, 0.4638], ["N", 0.6667, 0.6667, 0.4638], ["N", 0.8333, 1.0, 0.4638], ["N", 0.6667, 0.1667, 0.4638], ["N", 0.8333, 0.5, 0.4638], ["N", 0.0, 0.8333, 0.4638], ["N", 1.0, 0.3333, 0.4638], ["Ga", 0.1667, 0.6667, 0.423], ["Ga", 0.3333, 1.0, 0.423], ["Ga", 0.1667, 0.1667, 0.423], ["Ga", 0.3333, 0.5, 0.423], ["Ga", 0.5, 0.8333, 0.423], ["Ga", 0.5, 0.3333, 0.423], ["Ga", 0.6667, 0.6667, 0.423], ["Ga", 0.8333, 1.0, 0.423], ["Ga", 0.6667, 0.1667, 0.423], ["Ga", 0.8333, 0.5, 0.423], ["Ga", 0.0, 0.8333, 0.423], ["Ga", 1.0, 0.3333, 0.423], ["N", 0.0, 0.5, 0.4096], ["N", 0.1667, 0.8333, 0.4096], ["N", 0.0, 0.0, 0.4096], ["N", 0.1667, 0.3333, 0.4096], ["N", 0.3333, 0.6667, 0.4096], ["N", 0.3333, 0.1667, 0.4096], ["N", 0.5, 0.5, 0.4096], ["N", 0.6667, 0.8333, 0.4096], ["N", 0.5, 0.0, 0.4096], ["N", 0.6667, 0.3333, 0.4096], ["N", 0.8333, 0.6667, 0.4096], ["N", 0.8333, 0.1667, 0.4096], ["Ga", 0.0, 0.5, 0.3688], ["Ga", 0.1667, 0.8333, 0.3688], ["Ga", 0.0, 0.0, 0.3688], ["Ga", 0.1667, 0.3333, 0.3688], ["Ga", 0.3333, 0.6667, 0.3688], ["Ga", 0.3333, 0.1667, 0.3688], ["Ga", 0.5, 0.5, 0.3688], ["Ga", 0.6667, 0.8333, 0.3688], ["Ga", 0.5, 0.0, 0.3688], ["Ga", 0.6667, 0.3333, 0.3688], ["Ga", 0.8333, 0.6667, 0.3688], ["Ga", 0.8333, 0.1667, 0.3688], ["N", 0.1667, 0.6667, 0.3554], ["N", 0.3333, 1.0, 0.3554], ["N", 0.1667, 0.1667, 0.3554], ["N", 0.3333, 0.5, 0.3554], ["N", 0.5, 0.8333, 0.3554], ["N", 0.5, 0.3333, 0.3554], ["N", 0.6667, 0.6667, 0.3554], ["N", 0.8333, 1.0, 0.3554], ["N", 0.6667, 0.1667, 0.3554], ["N", 0.8333, 0.5, 0.3554], ["N", 0.0, 0.8333, 0.3554], ["N", 1.0, 0.3333, 0.3554], ["H", 0.3333, 1.0, 0.3341], ["H", 0.1667, 0.1667, 0.3341], ["H", 0.3333, 0.5, 0.3341], ["H", 0.5, 0.8333, 0.3341], ["H", 0.6667, 0.6667, 0.3341], ["H", 0.6667, 0.1667, 0.3341], ["H", 0.8333, 0.5, 0.3341], ["H", 0.0, 0.8333, 0.3341], ["H", 1.0, 0.3333, 0.3341], ["Ga", 0.0031, 0.4975, 0.9995], ["Ga", 0.1611, 0.8276, 0.9981], ["Ga", 0.0065, 0.0128, 0.9994], ["Ga", 0.1661, 0.3299, 0.0005], ["Ga", 0.3302, 0.6676, 0.0015], ["Ga", 0.3367, 0.1599, 0.9971], ["Ga", 0.4946, 0.495, 0.9986], ["Ga", 0.6664, 0.8338, 0.007], ["Ga", 0.4972, 0.9943, 0.9989], ["Ga", 0.651, 0.3184, 0.0008], ["Ga", 0.8353, 0.6662, 0.0047], ["Ga", 0.8334, 0.1662, 0.9961], ["N", 0.1631, 0.6651, 0.0147], ["N", 0.3296, 0.9916, 0.0126], ["N", 0.1742, 0.169, 0.0141], ["N", 0.3324, 0.5006, 0.0129], ["N", 0.4993, 0.8299, 0.0149], ["N", 0.4941, 0.3336, 0.0145], ["N", 0.6657, 0.664, 0.0127], ["N", 0.8315, 0.0011, 0.0135], ["N", 0.6651, 0.1597, 0.0134], ["N", 0.828, 0.4933, 0.0109], ["N", 0.9983, 0.8385, 0.0123], ["N", 0.9969, 0.329, 0.0127], ["Ga", 0.1663, 0.667, 0.0544], ["Ga", 0.3329, 0.9995, 0.0532], ["Ga", 0.1693, 0.1679, 0.0539], ["Ga", 0.3329, 0.4996, 0.0537], ["Ga", 0.4982, 0.8336, 0.0552], ["Ga", 0.4977, 0.3324, 0.0542], ["Ga", 0.665, 0.6645, 0.0551], ["Ga", 0.8351, 0.0031, 0.0544], ["Ga", 0.6666, 0.1646, 0.0536], ["Ga", 0.8326, 0.4969, 0.054], ["Ga", 0.0023, 0.8365, 0.054], ["Ga", 0.9993, 0.332, 0.0534], ["N", 0.0, 0.5, 0.0676], ["N", 0.1667, 0.8333, 0.0676], ["N", 0.0, 0.0, 0.0676], ["N", 0.1667, 0.3333, 0.0676], ["N", 0.3333, 0.6667, 0.0676], ["N", 0.3333, 0.1667, 0.0676], ["N", 0.5, 0.5, 0.0676], ["N", 0.6667, 0.8333, 0.0676], ["N", 0.5, 0.0, 0.0676], ["N", 0.6667, 0.3333, 0.0676], ["N", 0.8333, 0.6667, 0.0676], ["N", 0.8333, 0.1667, 0.0676], ["Ga", 0.0, 0.5, 0.1084], ["Ga", 0.1667, 0.8333, 0.1084], ["Ga", 0.0, 0.0, 0.1084], ["Ga", 0.1667, 0.3333, 0.1084], ["Ga", 0.3333, 0.6667, 0.1084], ["Ga", 0.3333, 0.1667, 0.1084], ["Ga", 0.5, 0.5, 0.1084], ["Ga", 0.6667, 0.8333, 0.1084], ["Ga", 0.5, 0.0, 0.1084], ["Ga", 0.6667, 0.3333, 0.1084], ["Ga", 0.8333, 0.6667, 0.1084], ["Ga", 0.8333, 0.1667, 0.1084], ["N", 0.1667, 0.6667, 0.1218], ["N", 0.3333, 1.0, 0.1218], ["N", 0.1667, 0.1667, 0.1218], ["N", 0.3333, 0.5, 0.1218], ["N", 0.5, 0.8333, 0.1218], ["N", 0.5, 0.3333, 0.1218], ["N", 0.6667, 0.6667, 0.1218], ["N", 0.8333, 1.0, 0.1218], ["N", 0.6667, 0.1667, 0.1218], ["N", 0.8333, 0.5, 0.1218], ["N", 0.0, 0.8333, 0.1218], ["N", 1.0, 0.3333, 0.1218], ["Ga", 0.1667, 0.6667, 0.1626], ["Ga", 0.3333, 1.0, 0.1626], ["Ga", 0.1667, 0.1667, 0.1626], ["Ga", 0.3333, 0.5, 0.1626], ["Ga", 0.5, 0.8333, 0.1626], ["Ga", 0.5, 0.3333, 0.1626], ["Ga", 0.6667, 0.6667, 0.1626], ["Ga", 0.8333, 1.0, 0.1626], ["Ga", 0.6667, 0.1667, 0.1626], ["Ga", 0.8333, 0.5, 0.1626], ["Ga", 0.0, 0.8333, 0.1626], ["Ga", 1.0, 0.3333, 0.1626], ["N", 0.0, 0.5, 0.176], ["N", 0.1667, 0.8333, 0.176], ["N", 0.0, 0.0, 0.176], ["N", 0.1667, 0.3333, 0.176], ["N", 0.3333, 0.6667, 0.176], ["N", 0.3333, 0.1667, 0.176], ["N", 0.5, 0.5, 0.176], ["N", 0.6667, 0.8333, 0.176], ["N", 0.5, 0.0, 0.176], ["N", 0.6667, 0.3333, 0.176], ["N", 0.8333, 0.6667, 0.176], ["N", 0.8333, 0.1667, 0.176], ["Ga", 0.0, 0.5, 0.2168], ["Ga", 0.1667, 0.8333, 0.2168], ["Ga", 0.0, 0.0, 0.2168], ["Ga", 0.1667, 0.3333, 0.2168], ["Ga", 0.3333, 0.6667, 0.2168], ["Ga", 0.3333, 0.1667, 0.2168], ["Ga", 0.5, 0.5, 0.2168], ["Ga", 0.6667, 0.8333, 0.2168], ["Ga", 0.5, 0.0, 0.2168], ["Ga", 0.6667, 0.3333, 0.2168], ["Ga", 0.8333, 0.6667, 0.2168], ["Ga", 0.8333, 0.1667, 0.2168], ["N", 0.1667, 0.6667, 0.2302], ["N", 0.3333, 1.0, 0.2302], ["N", 0.1667, 0.1667, 0.2302], ["N", 0.3333, 0.5, 0.2302], ["N", 0.5, 0.8333, 0.2302], ["N", 0.5, 0.3333, 0.2302], ["N", 0.6667, 0.6667, 0.2302], ["N", 0.8333, 1.0, 0.2302], ["N", 0.6667, 0.1667, 0.2302], ["N", 0.8333, 0.5, 0.2302], ["N", 0.0, 0.8333, 0.2302], ["N", 1.0, 0.3333, 0.2302], ["H", 0.3333, 1.0, 0.2515], ["H", 0.1667, 0.1667, 0.2515], ["H", 0.3333, 0.5, 0.2515], ["H", 0.5, 0.8333, 0.2515], ["H", 0.6667, 0.6667, 0.2515], ["H", 0.6667, 0.1667, 0.2515], ["H", 0.8333, 0.5, 0.2515], ["H", 0.0, 0.8333, 0.2515], ["H", 1.0, 0.3333, 0.2515], ["O", 0.8504, 0.5339, 0.6577], ["B", 0.2296, 0.9544, 0.6735], ["B", 0.3989, 0.9767, 0.7581], ["O", 0.8443, 0.2028, 0.8607], ["B", 0.6744, 0.6236, 0.7431], ["O", 0.3905, 0.3578, 0.6973], ["O", 0.5959, 0.34, 0.6861], ["B", 0.8875, 0.1165, 0.8077], ["O", 0.3349, 0.6884, 0.9637], ["Mg", 0.3782, 0.4772, 0.7596], ["O", 0.25, 0.3661, 0.6226], ["B", 0.7399, 0.1605, 0.8846], ["Mg", 0.7706, 0.5458, 0.6943], ["B", 0.4272, 0.8134, 0.9494], ["Mg", 0.598, 0.3291, 0.8341], ["B", 0.4472, 0.0629, 0.641], ["B", 0.6736, 0.8164, 0.6886], ["O", 0.533, 0.2037, 0.6348], ["O", 0.8798, 0.048, 0.7852], ["B", 0.878, 0.8266, 0.7167], ["O", 0.1384, 0.6507, 0.9232], ["O", 0.9214, 0.2497, 0.7166], ["B", 0.676, 0.2734, 0.694], ["O", 0.4087, 0.1262, 0.9286], ["O", 0.9727, 0.6431, 0.8144], ["B", 0.0902, 0.6505, 0.8964], ["B", 0.5402, 0.3295, 0.6369], ["O", 0.6122, 0.1144, 0.8771], ["O", 0.0173, 0.997, 0.6219], ["B", 0.2764, 0.4383, 0.8311], ["O", 0.7878, 0.7581, 0.7421], ["B", 0.9498, 0.7715, 0.8866], ["O", 0.2356, 0.0711, 0.9645], ["O", 0.7907, 0.8007, 0.6898], ["O", 0.4463, 0.9774, 0.7847], ["O", 0.0893, 0.7553, 0.9634], ["B", 0.0368, 0.5862, 0.7449], ["B", 0.1921, 0.6984, 0.6335], ["O", 0.1519, 0.6287, 0.8744], ["O", 0.1272, 0.9689, 0.6598], ["B", 0.8123, 0.2604, 0.8336], ["O", 0.7755, 0.6638, 0.7995], ["B", 0.1445, 0.026, 0.633], ["O", 0.5227, 0.4958, 0.9616], ["O", 0.5686, 0.7295, 0.6674], ["B", 0.9491, 0.1683, 0.8573], ["B", 0.2377, 0.5593, 0.7902], ["O", 0.2969, 0.4853, 0.8026], ["Mg", 0.1673, 0.1406, 0.8493], ["Mg", 0.3198, 0.6968, 0.7281], ["B", 0.0833, 0.7662, 0.7091], ["B", 0.3749, 0.191, 0.7481], ["O", 0.5619, 0.4394, 0.8067], ["O", 0.8627, 0.6801, 0.6209], ["O", 0.3555, 0.5242, 0.6725], ["O", 0.6627, 0.4325, 0.6223], ["O", 0.17, 0.7982, 0.6217], ["O", 0.6401, 0.1442, 0.6894], ["O", 0.8873, 0.0532, 0.6655], ["B", 0.8968, 0.3508, 0.7215], ["O", 0.3457, 0.2806, 0.7619], ["O", 0.6227, 0.5762, 0.8735], ["O", 0.284, 0.6593, 0.6244], ["B", 0.5615, 0.4489, 0.8865], ["O", 0.6983, 0.7979, 0.6253], ["O", 0.0986, 0.6266, 0.6557], ["O", 0.8319, 0.2038, 0.8102], ["O", 0.5901, 0.5825, 0.7677], ["B", 0.6418, 0.5561, 0.7929], ["B", 0.8602, 0.1075, 0.6453], ["O", 0.0009, 0.8565, 0.7967], ["B", 0.3795, 0.4297, 0.6336], ["Mg", 0.9195, 0.928, 0.7658], ["O", 0.1386, 0.5723, 0.8048], ["O", 0.974, 0.6669, 0.8944], ["B", 0.2692, 0.0541, 0.9383], ["O", 0.2399, 0.9148, 0.8088], ["B", 0.7679, 0.5663, 0.6378], ["O", 0.3771, 0.5406, 0.7214], ["O", 0.8305, 0.156, 0.6243], ["O", 0.3282, 0.0555, 0.7568], ["O", 0.2811, 0.5992, 0.7641], ["O", 0.463, 0.2286, 0.7252], ["O", 0.4879, 0.568, 0.6238], ["B", 0.0862, 0.646, 0.9501], ["O", 0.4673, 0.9745, 0.625], ["Mg", 0.8654, 0.0649, 0.7076], ["O", 0.8058, 0.177, 0.9099], ["O", 0.9483, 0.4649, 0.6215], ["O", 0.173, 0.9654, 0.9194], ["O", 0.3811, 0.6552, 0.8831], ["O", 0.2677, 0.0904, 0.6202], ["B", 0.4682, 0.6967, 0.9073], ["O", 0.9835, 0.0899, 0.9677], ["O", 0.4152, 0.5654, 0.9264], ["O", 0.5345, 0.4394, 0.9152], ["O", 0.1686, 0.0841, 0.8101], ["B", 0.4904, 0.5027, 0.9343], ["O", 0.9582, 0.9661, 0.7242], ["O", 0.1665, 0.3281, 0.9618], ["O", 0.3816, 0.7498, 0.6878], ["O", 0.0462, 0.187, 0.8764], ["B", 0.1421, 0.9545, 0.8059], ["O", 0.5391, 0.3359, 0.8722], ["Mg", 0.5022, 0.9571, 0.6991], ["O", 0.1951, 0.8776, 0.6973], ["O", 0.2944, 0.3294, 0.8359], ["O", 0.079, 0.1698, 0.9232], ["B", 0.9684, 0.5405, 0.6449], ["O", 0.6852, 0.6086, 0.6539], ["O", 0.8289, 0.7714, 0.8898], ["B", 0.6855, 0.6988, 0.8886], ["B", 0.0777, 0.1947, 0.9509], ["B", 0.9137, 0.7164, 0.8041], ["B", 0.3743, 0.4718, 0.6982], ["Mg", 0.4686, 0.1534, 0.8877], ["B", 0.7551, 0.2006, 0.9345], ["B", 0.1732, 0.9858, 0.8909], ["O", 0.4124, 0.906, 0.7365], ["Mg", 0.3543, 0.2592, 0.803], ["B", 0.0569, 0.6239, 0.7964], ["O", 0.1118, 0.6695, 0.7218], ["O", 0.4797, 0.9415, 0.9624], ["B", 0.4866, 0.32, 0.7042], ["Mg", 0.2144, 0.5074, 0.9373], ["O", 0.9592, 0.1136, 0.8328], ["O", 0.2748, 0.0938, 0.8768], ["O", 0.8002, 0.3773, 0.7067], ["O", 0.459, 0.8054, 0.9229], ["O", 0.0504, 0.6574, 0.7688], ["O", 0.6592, 0.9073, 0.7037], ["B", 0.4209, 0.6695, 0.6753], ["O", 0.3673, 0.0149, 0.6657], ["O", 0.9614, 0.4477, 0.7431], ["O", 0.059, 0.8937, 0.8754], ["O", 0.7768, 0.3529, 0.837], ["Mg", 0.8817, 0.8463, 0.648], ["O", 0.1205, 0.3914, 0.9055], ["O", 0.6493, 0.2326, 0.93], ["O", 0.5248, 0.2178, 0.9717], ["O", 0.8053, 0.202, 0.9601], ["B", 0.083, 0.2604, 0.9029], ["B", 0.5303, 0.1927, 0.9445], ["B", 0.3826, 0.0199, 0.8047], ["O", 0.9476, 0.7395, 0.7095], ["B", 0.6126, 0.6716, 0.6409], ["O", 0.2298, 0.499, 0.8493], ["O", 0.4331, 0.3484, 0.6437], ["O", 0.6431, 0.5356, 0.7224], ["B", 0.2558, 0.5918, 0.8706], ["O", 0.4441, 0.1474, 0.8167], ["O", 0.6159, 0.7511, 0.9021], ["O", 0.0412, 0.5167, 0.962]]}, "definitions": "The barrier for holes is the channel's valence edge less the insulator's, and that for electrons is the insulator's conduction edge less the channel's. By our own rule, the glass's valence edge passes over one filled level for every 20 anions, which in oxides usually puts it 0.2 to 0.7 eV under the highest, and with nitrogen can put it further. Its conduction edge passes over up to as many empty levels that are spread over fewer than ten atoms.", "run_times": ["r²SCAN and HSE06 on the channel's crystal (4 atoms): 11 s on 16 vCPUs (Intel Xeon).", "melt, quench and vibrations of the glass with PET-MAD, 6 runs (132 atoms): 3,527 to 3,620 s each on 4 vCPUs (AMD EPYC).", "r²SCAN relaxation of the glass in the DFT code, 6 runs (132 atoms): 134 to 739 s each on 16 vCPUs (AMD EPYC, Intel Xeon).", "levels of the glass in the DFT code, once with HSE06 and twice with dielectric-dependent PBE0, 6 runs (132 atoms): 233 to 580 s each on 16 vCPUs (AMD EPYC, Intel Xeon).", "melt and quench of the insulator on the channel with PET-MAD, 10 runs (321 atoms): 1,649 to 3,174 s each on 16 vCPUs (AMD EPYC, Intel Xeon).", "r²SCAN relaxation of the stack in the DFT code, 10 runs (411 atoms): 580 to 1,774 s each on 16 vCPUs (Intel Xeon)."]}